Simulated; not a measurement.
{"formula": "CuGeO3", "space_group": "Pmma", "property": "the electronic and static permittivities, Born charges and optical vibrations at Γ", "method": {"name": "the dielectric response, starting from the crystal as relaxed in r²SCAN+D4", "program": "our DFT code", "run_in": "PBEsol+U", "as_run": ["Perturbation theory here doesn't take r²SCAN+D4 with spin, so the crystal was relaxed again in PBEsol+U, with a U of 7 eV on Cu. Its cell is then 2.2% larger, and its gap on the k-mesh is 2.11 eV."], "in_general": "Perturbation theory gives the electronic permittivity and Born charges, without dispersion corrections. Where it can't take the ground state's functional, the crystal is relaxed in another. Harmonic vibrations give the ions' part. Against measurements, r²SCAN's electronic permittivity was typically 5% off (HSE06's 2%), at worst 31% high or 66% low, and the top frequency 3%. Across 120 crystals, r²SCAN's static permittivity was typically 4% off below 20, and 21% above. Our DFT code gives the electrons' response and force constants. A repeat uses VASP. Our own scripts take slopes where VASP gives only forces or Berry phases, impose symmetry and sum rules, find the modes, and apply Gonze and Lee's formulas.", "caveats": ["In our tests on other crystals, without a U, PBEsol's electronic permittivity was typically 10% above measurement, and more at narrow gaps."]}, "notes": ["Our DFT code calculated the response to a field and the vibrations at Γ by perturbation theory in PBEsol+U, for the relaxed crystal, in its magnetic order."], "structure": {"cell": {"a": 8.315, "b": 2.946, "c": 4.819}, "sites": [["Cu", "2a", 0, 0, 0], ["Ge", "2f", 0.25, 0.5, 0.4301], ["O", "2e", 0.25, 0, 0.6363], ["O", "4j", 0.0791, 0.5, 0.2197]], "relaxed_in": "r²SCAN+D4", "starting_structure": "a measured one from the Crystallography Open Database"}, "values": {"electronic_permittivity": 4.12, "static_permittivity": 7.7, "refractive_index": 2.031, "birefringence": 0.246, "lowest_optical_vibration_at_Γ_in_cm⁻¹": 33, "highest_vibration_at_Γ_without_the_longitudinal_shift_in_cm⁻¹": 837, "highest_vibration_at_Γ_with_the_longitudinal_shift_in_cm⁻¹": 837}, "notes_on_the_results": {"notes": ["Perturbation theory here doesn't take r²SCAN+D4 with spin, so the crystal was relaxed again in PBEsol+U, with a U of 7 eV on Cu. Its cell is then 2.2% larger, and its gap on the k-mesh is 2.11 eV. In our tests on other crystals, without a U, PBEsol's electronic permittivity was typically 10% above measurement, and more at narrow gaps.", "Electronic permittivity ε∞, with the ions held: 3.84 along a, 4.77 along b and 3.76 along c, with a mean of 4.12. Well below the gap and above the vibrations, the mean gives a refractive index of 2.031, and the birefringence is 0.246. Light that passes straight through the layers has indices of 1.958 and 2.185, which differ by 0.227.", "Born charges in e, as means over directions: Cu +1.90 (principal values +1.30, +1.93 and +2.46), Ge +3.35 (principal values +2.76, +3.59 and +3.71), O1 −1.87 (principal values −2.62, −1.62 and −1.37), O2 −1.69 (principal values −2.31, −1.72 and −1.05).", "Static permittivity, with the ions free and the cell held: 8.63 along a, 7.72 along b and 6.68 along c, with a mean of 7.68. Of the 3.55 that the ions add to the mean, 0.65 comes from the vibration at 523 cm⁻¹ (kinetic energy 73% O and 25% Cu), 0.62 from that at 192 cm⁻¹ (58% O and 39% Cu) and 0.36 from that at 269 cm⁻¹ (75% O and 23% Cu). The lowest vibration that adds 0.1 or more is at 33 cm⁻¹ (63% Cu and 29% O), and adds 0.12. The polar vibrations' mean frequency, weighted by what each adds and taken over inverse squares, is 146 cm⁻¹.", "Optical vibrations at Γ, without the longitudinal shift, run from 33 to 837 cm⁻¹, and number 27. The lowest one's kinetic energy is 63% Cu and 29% O, and the highest one's 86% O and 14% Ge. With the field that a long polar wave brings, the polar vibrations reach 833 cm⁻¹ at most, so the highest frequency is still the 837 of one that isn't polar."]}, "run_times": {"this_calculation": ["Our DFT code, PBEsol+U single point, 4 runs (20 atoms, spin-polarised): from 10 s (24 k-points, light settings) to 36 s (36 k-points) on 4 vCPUs (Intel Xeon), summing to 84 s.", "Our DFT code, PBEsol+U search for the lowest filling of the orbitals, 2 runs (20 atoms, 12 k-points, spin-polarised, light settings): 7 to 22 s each on 4 vCPUs (Intel Xeon).", "Our DFT code, PBEsol+U relaxation (20 atoms, 36 k-points, spin-polarised, 10 steps): 3.2 min on 4 vCPUs (Intel Xeon).", "Our DFT code, PBEsol+U relaxation (20 atoms, 180 k-points, spin-polarised, 2 steps): 33 s on 16 vCPUs (AMD EPYC).", "Our DFT code, PBEsol+U single point with band energies, 3 runs (20 atoms, 180 k-points, spin-polarised): from 10 s (bands at 6 k-points) to 21 s (bands at 22 k-points) on 16 vCPUs (AMD EPYC), summing to 51 s.", "Our DFT code, PBEsol+U DFPT Γ-point phonons, permittivity and Born charges with their ground state (20 atoms, 72 k-points, 288-point k-mesh for the field's response in a reduced basis, spin-polarised): 10 min on 16 vCPUs (AMD EPYC).", "Together these used 3.4 vCPU-hours."]}}